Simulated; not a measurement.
{"series": "Al(EtCp)(CH3)2* → Al(CH3)2* + (EtCp)* (EtCp is ethylcyclopentadienyl, C7H9), on the clean faces of conductors", "what_changes": "the face", "about": "These values are gathered from the members' own records, and the series may have further members that aren't given here. A pair of members is compared in the methods that have both. The methods disagree on it if two put it in opposite orders, each by more than any stated margin, and it's otherwise too close to tell if one is within that margin. Signs are counted likewise. A percentage is null where the mean size is within the margin. Agreement between methods doesn't show that they're right.", "quantities": [{"quantity": "the reaction's energy, in eV", "methods_and_checks": ["Plane-wave PAW DFT. rev-vdW-DF2 made the structures and vibrations, from starts that learned potentials proposed, and r²SCAN+rVV10, optB88-vdW and RPBE are single points on those structures. optB88-vdW is close kin to rev-vdW-DF2, so their agreement shows little, and RPBE has no dispersion, so it binds large fragments too weakly. A star marks what is adsorbed. Each fragment is alone in its cell on a clean face, where a film that grows is crowded and rough. Energies are electronic, with no zero-point energy unless they say so. Against 9 binding energies of H, O and small molecules on Ru, Rh and Ir, derived from measurements, the mean absolute error was 0.33 eV (29% of the mean size) in rev-vdW-DF2, 0.49 (43%) in r²SCAN+rVV10, 0.33 (29%) in optB88-vdW and 0.29 (25%) in RPBE. In rev-vdW-DF2, all of them were too strong. RPBE's error is mostly that of NH₃ and two alkanes, which it binds too weakly or not at all. In rev-vdW-DF2, 7 differences between them of over 0.2 eV (0.61 on average) were 25% off, and 100% had the right sign. So rev-vdW-DF2 missed our pass mark (0.2 eV and 25%, with differences under 50% off and 85% right in sign). Trends between faces are barely tested. No measured case had a halogen, a precursor or a large ligand, or was on Mo or a compound. In all 26 whole reactions that were checked against tabulated enthalpies (of metal halides, carbonyls and RuO₄), all four methods put the way from the gaseous precursor to the film too far uphill, by a mean 1.6 to 1.9 eV a molecule (47% to 57% of the mean size). Their spread doesn't show this error, and how it's shared among the steps is unknown."], "members": [{"member": "CoAl(110)", "note": "Al(EtCp)(CH3)2* has a ring that lies on the slab, and holds its Al by only one carbon, so it's well on the way to splitting.", "rev-vdW-DF2": 0.3, "r²SCAN+rVV10": 0.61, "RPBE": -0.31}, {"member": "IrAl(110)", "note": "Al(EtCp)(CH3)2* has a ring that lies on the slab, and holds its Al by only one carbon, so it's well on the way to splitting.", "rev-vdW-DF2": 0.13, "r²SCAN+rVV10": 0.27, "optB88-vdW": 0.05, "RPBE": -0.16}, {"member": "NiAl(100)", "note": "Al(EtCp)(CH3)2* has a ring that lies on the slab, and holds its Al by only one carbon, so it's well on the way to splitting.", "rev-vdW-DF2": -0.64, "r²SCAN+rVV10": -0.74, "optB88-vdW": -0.57, "RPBE": -0.92}, {"member": "NiAl(110)", "note": "Al(EtCp)(CH3)2* has a ring that lies on the slab, and holds its Al by only one carbon, so it's well on the way to splitting.", "rev-vdW-DF2": -0.31, "r²SCAN+rVV10": -0.3, "optB88-vdW": -0.31, "RPBE": -0.65}, {"member": "Ni₂Al₃(10-11)", "note": "Al(EtCp)(CH3)2* has a ring that lies on the slab, and holds its Al by only one carbon, so it's well on the way to splitting.", "rev-vdW-DF2": -0.48, "r²SCAN+rVV10": -0.51, "optB88-vdW": -0.47, "RPBE": -0.54}, {"member": "RuAl(100)", "note": "Al(EtCp)(CH3)2* has a ring that lies on the slab, and holds its Al by only one carbon, so it's well on the way to splitting.", "rev-vdW-DF2": 0.19, "r²SCAN+rVV10": 0.16, "optB88-vdW": 0.19, "RPBE": -0.06}, {"member": "RuAl(110)", "note": "Al(EtCp)(CH3)2* has a ring that lies on the slab, and holds its Al by only one carbon, so it's well on the way to splitting.", "rev-vdW-DF2": -0.34, "r²SCAN+rVV10": -0.41, "optB88-vdW": -0.29, "RPBE": -0.7}]}, {"quantity": "the barrier, as the rise from the reactants to the highest of them, the top and the products, in eV", "methods_and_checks": ["Plane-wave PAW DFT. rev-vdW-DF2 made the structures and vibrations, from starts that learned potentials proposed, and r²SCAN+rVV10, optB88-vdW and RPBE are single points on those structures. optB88-vdW is close kin to rev-vdW-DF2, so their agreement shows little, and RPBE has no dispersion, so it binds large fragments too weakly. A star marks what is adsorbed. Each fragment is alone in its cell on a clean face, where a film that grows is crowded and rough. Energies are electronic, with no zero-point energy unless they say so. Against 15 barriers of small molecules on Ru, Rh, Ir and NiAl, derived from measurements (three are those of functionals that match molecular beams, one of them RPBE), the mean absolute error was 0.41 eV (46% of the mean size) in rev-vdW-DF2, 0.50 (55%) in r²SCAN+rVV10, 0.35 (39%) in optB88-vdW and 0.16 (18%) in RPBE. On average rev-vdW-DF2 put the 7 from the gas 0.56 eV (77%) too low, the 5 splittings on the surface 0.29 eV (31%) too low and the 3 recombinations 0.28 eV (22%) too high. In rev-vdW-DF2, 29 differences between them of over 0.2 eV (0.87 on average) were 58% off, and 86% had the right sign. So rev-vdW-DF2 missed our pass mark (0.2 eV and 25%, with differences under 50% off and 85% right in sign). RPBE met it. Trends between faces are barely tested. No measured case had a halogen, a precursor or a large ligand, or was on Mo or a silicide. In all 26 whole reactions that were checked against tabulated enthalpies (of metal halides, carbonyls and RuO₄), all four methods put the way from the gaseous precursor to the film too far uphill, by a mean 1.6 to 1.9 eV a molecule (47% to 57% of the mean size). Their spread doesn't show this error, and how it's shared among the steps is unknown."], "members": [{"member": "CoAl(110)", "note": "On the lowest proposed path DFT couldn't converge this step's saddle, so the barrier is only an estimate, which may be too high or too low. Al(EtCp)(CH3)2* has a ring that lies on the slab, and holds its Al by only one carbon, so it's well on the way to splitting. The top has a moment, but r²SCAN+rVV10 would make the whole slab a magnet. So that method ran without spin, and its energy includes rev-vdW-DF2's change with spin, of -0.03 eV. The top has a moment in RPBE that differs from rev-vdW-DF2's by over 2 μB, so that energy may include the slab's own magnetism.", "rev-vdW-DF2": 0.55, "r²SCAN+rVV10": 0.66, "optB88-vdW": 0.5, "RPBE": 0.08}, {"member": "IrAl(110)", "note": "Al(EtCp)(CH3)2* has a ring that lies on the slab, and holds its Al by only one carbon, so it's well on the way to splitting.", "r²SCAN+rVV10": 0.8, "optB88-vdW": 0.47, "RPBE": 0.47}, {"member": "NiAl(100)", "note": "On the lowest proposed path DFT found no saddle, and its start relaxed straight to the products. Al(EtCp)(CH3)2* has a ring that lies on the slab, and holds its Al by only one carbon, so it's well on the way to splitting.", "r²SCAN+rVV10": 0.09, "optB88-vdW": 0.16, "RPBE": 0.0}, {"member": "NiAl(110)", "note": "In DFT a rough band between a minimum of the reactants and one of the products showed no saddle above both, so the top is the highest minimum on it. Al(EtCp)(CH3)2* has a ring that lies on the slab, and holds its Al by only one carbon, so it's well on the way to splitting.", "rev-vdW-DF2": 0.0, "r²SCAN+rVV10": 0.0, "optB88-vdW": 0.0, "RPBE": 0.0}, {"member": "Ni₂Al₃(10-11)", "note": "Al(EtCp)(CH3)2* has a ring that lies on the slab, and holds its Al by only one carbon, so it's well on the way to splitting.", "rev-vdW-DF2": 0.13, "r²SCAN+rVV10": 0.02, "optB88-vdW": 0.22, "RPBE": 0.36}, {"member": "RuAl(100)", "note": "Al(EtCp)(CH3)2* has a ring that lies on the slab, and holds its Al by only one carbon, so it's well on the way to splitting.", "r²SCAN+rVV10": 0.58, "optB88-vdW": 0.42, "RPBE": 0.46}, {"member": "RuAl(110)", "note": "Further bonds part past its top. Al(EtCp)(CH3)2* has a ring that lies on the slab, and holds its Al by only one carbon, so it's well on the way to splitting.", "rev-vdW-DF2": 0.12, "r²SCAN+rVV10": 0.19, "optB88-vdW": 0.11, "RPBE": 0.0}]}]}